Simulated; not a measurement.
{"formula": "GaSb", "space_group": "F-43m", "property": "Seebeck coefficient against doping and temperature", "of": {"carriers": "electrons"}, "method": {"name": "Boltzmann equation at a constant relaxation time, on HSE06's bands with spin–orbit coupling, as our own script fitted them to its levels and r²SCAN's", "program": "The DFT code and BoltzTraP2 26.3.1", "known_error": "In our tests on 16 doped crystals with gaps under 1 eV in r²SCAN, it missed 66 measured coefficients by 20 μV/K in the median, and nine in ten by under 70."}, "notes": ["BoltzTraP2 interpolated the bands from 150 k-points that symmetry leaves distinct, and misses further points near the edges by about 1 meV.", "Each mass is that of one parabolic band with as many electrons and the same conductivity or Seebeck coefficient. Those are of the electrons alone, and count the undoped crystal's own among them.", "While one sign of carrier conducts, the coefficient depends on how the relaxation time changes with energy, and not on its length. The second set of values has scattering in proportion to the density of states, which in doped crystals missed measurements by more, nearly always falling short, and sometimes had the wrong sign.", "Doping only moves the Fermi level in the static crystal's bands, which is crude at 10²¹ per cm³. Phonon drag and polarons are left out, and whether the crystal can be so doped or so heated isn't calculated.", "The remaining notes are on the crystal's structure and ground state.", "Without spin–orbit coupling, a narrow gap in r²SCAN+rVV10 of a compound of Sb, Te, Hg or Tl can be too wide as well as too narrow.", "With spin–orbit coupling a gap in r²SCAN+rVV10 is usually too narrow, so it needn't be nearer the real one than the gap without."], "caution": "Some of these results are doubtful; see the notes after them.", "values": {"net_doping_per_cm3": [1e+18, 1e+19, 1e+20, 1e+21], "seebeck_coefficient_microvolt_per_K": {"300 K": [-188, -171, -78, null], "600 K": [-430, -279, -141, null], "900 K": [-498, -359, -195, null]}, "seebeck_coefficient_with_scattering_by_density_of_states_microvolt_per_K": {"300 K": [-68, 50, -33, null], "600 K": [-207, -46, -17, null], "900 K": [-300, -129, -27, null]}, "conductivity_over_relaxation_time_1e18_per_ohm_m_s": {"300 K": [0.46, 2.7, 20, null], "600 K": [0.27, 2.3, 19, null], "900 K": [0.24, 2.0, 18, null]}, "undoped_seebeck_coefficient_microvolt_per_K": {"600 K": -382, "900 K": -276}, "undoped_seebeck_coefficient_with_scattering_by_density_of_states_microvolt_per_K": {"600 K": -544, "900 K": -354}, "undoped_conductivity_over_relaxation_time_1e18_per_ohm_m_s": {"600 K": 0.0047, "900 K": 0.093}, "undoped_carriers_of_each_sign_per_cm3": {"600 K": 1.3e+16, "900 K": 3.1e+17}, "fermi_level_above_the_conduction_band_bottom_eV": {"300 K": [0.06, 0.14, 0.27, null], "600 K": [-0.05, 0.08, 0.25, null], "900 K": [-0.18, 0.0, 0.21, null]}, "conductivity_mass_in_electron_masses": {"300 K": [0.061, 0.1, 0.14, null], "600 K": [0.1, 0.12, 0.15, null], "900 K": [0.13, 0.14, 0.16, null]}, "seebeck_mass_in_electron_masses": {"300 K": [0.086, 0.35, 0.58, null], "600 K": [0.3, 0.43, 0.6, null], "900 K": [0.51, 0.54, 0.66, null]}, "highest_power_factor_over_relaxation_time_1e10_W_per_m_K2_s": {"300 K": 13, "600 K": 48, "900 K": 100}, "doping_at_that_power_factor_per_cm3": {"300 K": 5e+19, "600 K": 7e+20, "900 K": 8e+20}, "seebeck_coefficient_at_that_power_factor_microvolt_per_K": {"300 K": -107, "600 K": -69, "900 K": -97}, "with_a_coefficient_of_at_least_100_microvolt_per_K": {"highest_power_factor_over_relaxation_time_1e10_W_per_m_K2_s": {"600 K": 40, "900 K": 99}, "doping_at_that_power_factor_per_cm3": {"600 K": 2e+20, "900 K": 7e+20}, "seebeck_coefficient_at_that_power_factor_microvolt_per_K": {"600 K": -101, "900 K": -101}}, "gap_of_these_bands_eV": 0.66}, "structure": {"cell": {"a": 6.104}, "sites": [["Ga", "4a", 0, 0, 0], ["Sb", "4c", 0.25, 0.25, 0.25]], "relaxed_in": "r²SCAN+rVV10", "starting_structure": "a calculated one from the Materials Project"}, "ground_state": {"method": "r²SCAN+rVV10", "program": "dft", "energy_above_hull_meV_per_atom": 0, "magnetic_order": "none"}, "notes_on_the_results": {"notes": ["The bands are r²SCAN's, corrected by a fit to HSE06's own levels at 58 k-points. Near the edges the fit misses a point that is left out of it by about 1 meV, on average.", "The bands have a gap of 0.66 eV, against a gap of 0.30 eV in r²SCAN with spin–orbit coupling.", "Within 0.3 eV of their bottom, the conduction bands have minima at Γ (one valley) and at L (4 valleys, 0.15 eV higher). Valleys with a barrier of under 15 meV between them count as one.", "The undoped crystal's own electrons and holes change the coefficient by 10 μV/K or more up to 10¹⁸ per cm³ at 900 K, and the second set's often at heavier doping and lower temperature too. Those values hang on the gap, and on giving electrons and holes the same relaxation time.", "The undoped values hang on the gap, and the coefficient above all on the assumption that electrons and holes have the same relaxation time. At 600 K they hold only for a perfect crystal, since a real one's defects can outnumber so few carriers. At 300 K the gap is too wide for the sums to give them.", "A null Seebeck coefficient at one doping is where the Fermi level would lie over 0.5 eV beyond the gap, which wasn't calculated.", "The highest power factor is sought among the dopings of 10¹⁷ to 10²¹ per cm³ that give the coefficient the carriers' own sign, and leave the Fermi level within 0.5 eV of the gap. At 600 and 900 K it is still rising at one of those limits. At 600 and 900 K its coefficient is under 100 μV/K in size, so the carriers' own conduction of heat would leave a poor thermoelectric."]}, "run_times": {"this_property": ["r²SCAN single point, 2 runs (2 atoms): 2 s (6×6×6 k-mesh) and 2 s (9×9×9 k-mesh) on 4 vCPUs (Intel Xeon).", "r²SCAN single point with band energies, 2 runs (2 atoms, 7×7×7 k-mesh): 2 s (bands at 9 k-points) and 3 s (bands at 83 k-points) on 4 vCPUs (Intel Xeon).", "r²SCAN+SOC single point with band energies, 6 runs (2 atoms, 7×7×7 k-mesh): from 8 s (bands at 8 k-points) to 19 s (bands at 76 k-points) on 4 vCPUs, summing to 68 s.", "Gaussian-process model of a hybrid's correction to the bands, 3 runs: 1 s each on 4 vCPUs (AMD EPYC), summing to 3 s.", "HSE06+SOC single point with band energies, 2 runs (2 atoms, 5×5×5 k-mesh, light settings): 2.0 min (bands at 20 k-points) and 2.8 min (bands at 28 k-points) on 16 vCPUs.", "BoltzTraP2, band interpolation and Boltzmann transport (2 atoms, 10 bands, 150 irreducible k-points): 18 s on 4 vCPUs (AMD EPYC).", "BoltzTraP2, band interpolation and search for valleys (2 atoms, 10 bands, 150 irreducible k-points): 21 s on 4 vCPUs (AMD EPYC).", "Together these used 84 vCPU-minutes."]}}